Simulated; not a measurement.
{"formula": "Co5GaAl2B2", "space_group": "P4/mbm", "property": "vacancy", "of": {"defect": "Co vacancy", "site": ["Co", "8j", 0.0721, 0.2172, 0.5], "charge": 0}, "method": {"name": "r²SCAN supercell, relaxed in a fixed cell", "program": "dft", "known_error": "In 25 pure metals the vacancy's energy was 0.3 eV from the measured one on average and up to 1.1 eV off; no alloy or metallic compound was checked, and of magnetic compounds only two oxides, whose O vacancies were 0.3 and 0.9 eV too high."}, "notes": ["It is in an antiferromagnetic supercell of 80 atoms that repeats every 10.2 Å.", "In the compound the chemical potential of Co is at most its element's, and wherever it is lower, the vacancy costs less by as much.", "An element's sites are numbered in the order in which the structure lists them.", "The remaining notes are on the crystal's structure and ground state.", "r²SCAN puts the magnetic metals Cr, Fe and Co too low in energy beside many of their compounds, so one that has been made can seem unstable, most of all where that element is among its competing phases."], "caution": "The crystal's structure or ground state is in some doubt; see the notes after the results.", "structure": {"cell": {"a": 8.484, "c": 2.789}, "sites": [["Co", "2c", 0, 0.5, 0.5], ["Co", "8j", 0.0721, 0.2172, 0.5], ["Ga", "2a", 0, 0, 0], ["Al", "4g", 0.175, 0.675, 0], ["B", "4g", 0.3762, 0.8762, 0]], "relaxed_in": "r²SCAN", "starting_structure": "a calculated one from the Alexandria database"}, "values": {"formation_energy_with_its_atom_put_in_its_element_eV": 1.25, "the_same_with_no_atom_moved_eV": 1.6, "element_as": "ferromagnetic fcc Co (space group Fm-3m, lower in r²SCAN than its usual form)", "change_of_net_moment_muB": 0.9}, "ground_state": {"method": "r²SCAN", "program": "dft", "energy_above_hull_meV_per_atom": 18, "magnetic_order": "antiferromagnetic"}, "notes_on_the_results": {"notes": ["Of the sites that DFT relaxed, the cheapest is Co2.", "Relaxing moves the nearest atoms: 2 B by 0.12 Å inwards.", "A learned potential (PET-OMat) gave DFT its first guesses, and found no other low minimum by pushing the atoms around this vacancy. Also relaxed: Co1, 0.19 eV higher (its largest move is B's 0.15 Å). That comparison is only on the relaxation's coarser k-points.", "The remaining notes are on the crystal's structure and ground state.", "DFT often gives a metal weak moments that the real one lacks, so this one's may not be real."]}, "run_times": {"this_property": ["The learned potential PET-OMat, relaxations of a supercell with a vacancy (79 atoms, 2 defect positions): 57 s on 16 vCPUs (AMD EPYC).", "r²SCAN relaxation in a fixed cell, 3 runs (3×3×3 k-mesh, spin-polarised, 4 steps): from 84 s to 2.5 min (both of those: 79 atoms) on 16 vCPUs (AMD EPYC), summing to 6.0 min.", "r²SCAN single point, 4 runs (spin-polarised): from 38 s (20 atoms, 768 k-points) to 6.9 min (79 atoms, 192 k-points) on 16 vCPUs, summing to 11 min.", "r²SCAN single point (20 atoms, 108 k-points, spin-polarised): 32 s on 4 vCPUs (AMD EPYC).", "Together these used 4.9 vCPU-hours.", "Its runs, timed or not, include those on the perfect crystal, but not any shared ones behind its element's energy."]}}